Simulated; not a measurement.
{"formula": "TaRhB", "space_group": "Cmcm", "property": "orbital make-up of the electronic states", "method": {"name": "r²SCAN, with Löwdin's projections of the states", "program": "our DFT code", "known_error": "In our tests on 61 crystals, our DFT code and VASP agreed within 0.05 eV on a centre and 1 point on a share nine times in ten, but another choice of orbitals often changes a share by 10 to 60% of itself, and typically moves a centre by 0.1 eV, or by 0.3 for an early metal's d and 0.7 for a metal's p."}, "notes": ["Our DFT code projects the states on free atoms' orbitals, made orthogonal by Löwdin's method, and our own script averages over energy, so counts and shares are approximate.", "A shell's centre is the mean energy of the middle 80% of its filled states, over all its element's atoms, and its marks are the means around their 10% and 90% points. Its count includes its share of the bonds, so a formally empty shell has one too.", "Energies are from the Fermi level, and states are counted down to −12 eV, or −17 for Ta 5d and B 2p. A shell may have gaps between its marks, so its centre is a mean and needn't be a level. Weight in a distant band can pull a mark far out, and the centre too.", "Densities of states are of both spins, and are converged to about 5%, except beside narrow peaks and in dips. Those at the Fermi level are averaged over about 0.1 eV, so beside a steep edge they take in its tail.", "The rest of the states lies in shells that aren't named, such as most elements' outer s, or in no orbital, as between the atoms. Most metals' empty p shells aren't projected on, so their neighbours' counts and shares take in part of that weight.", "These states are calculated without spin–orbit coupling, which would split Ta 5d."], "caution": "The crystal's structure or ground state is in some doubt; see the notes after the results.", "values": {"filled_shells": {"Ta 5d": {"electrons_per_atom": 3.8, "centre_eV": -3.54, "lower_mark_eV": -7.4, "upper_mark_eV": -0.7}, "Rh 4d": {"electrons_per_atom": 8.2, "centre_eV": -2.85, "lower_mark_eV": -4.9, "upper_mark_eV": -0.6}, "B 2p": {"electrons_per_atom": 2.6, "centre_eV": -5.09, "lower_mark_eV": -9.3, "upper_mark_eV": -1.8}}, "states_at_the_fermi_level_per_eV_per_atom": 0.62, "mean_states_per_eV_per_atom_in_ranges_from_the_fermi_level": {"−1.5 to 0 eV": 0.72, "−0.3 to 0 eV": 0.68, "0 to 0.3 eV": 0.49, "0 to 1.5 eV": 0.38}, "shares_at_the_fermi_level_percent": {"Rh 4d": 58, "Ta 5d": 28, "B 2p": 6, "the rest": 7}, "states_at_the_fermi_level_per_eV_per_atom_of_its_element": {"Ta 5d": 0.52, "Rh 4d": 1.09, "B 2p": 0.12}}, "structure": {"cell": {"a": 3.364, "b": 14.196, "c": 3.064}, "sites": [["Ta", "4c", 0, 0.0927, 0.25], ["Rh", "4c", 0, 0.3066, 0.25], ["B", "4c", 0, 0.4675, 0.25]], "relaxed_in": "r²SCAN", "starting_structure": "a calculated one from the Alexandria database"}, "ground_state": {"method": "r²SCAN", "program": "our DFT code", "energy_above_hull_meV_per_atom": 67, "magnetic_order": "ferromagnetic", "kind_of_order_is_decided_in_this_method": false}, "notes_on_the_results": {"notes": ["Within 1.5 eV of the Fermi level the density of states, per eV and atom and averaged over about 0.1 eV, is highest (0.82) at −0.70 eV. Within 1.5 eV of the Fermi level it is lowest (0.31) at +0.50 eV.", "The remaining notes are on the crystal's structure and ground state.", "The magnetic order is undecided, since the lowest states are too close to rank with confidence. DFT often gives a metal weak moments that the real one lacks, so this one's may not be real."]}, "run_times": {"this_property": ["Our DFT code, r²SCAN single point with density of states (6 atoms, 1,452 k-points, 8,400-point k-mesh for the density of states, spin-polarised): 29 s on 16 vCPUs (AMD EPYC)."]}}